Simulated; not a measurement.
{"formula": "Ca2RhIrO6", "space_group": "C2/m", "property": "magnetic ground state among collinear orders", "method": {"name": "r²SCAN", "program": "The DFT code, and the DFT code for spin–orbit coupling, in r²SCAN's locally collinear form", "known_error": "On oxides and halides that come out as metals without a U in our tests, it told rightly whether a magnet has a net moment or is an antiferromagnet in 25 of 44, and gave moments to 32 of 38 that have no magnetic order. Its competing phases and elements may have used one too. Put on one zero, their energies agreed within 0.13 meV per atom in nine of ten, but about one magnetic run in fifty ended in another state."}, "notes": ["The moments are spins alone, and a site's is that within a sphere whose radius is about 0.4 of its atom's shortest bond. That holds only a third to three quarters of a 4d or 5d ion's spin.", "A label such as O1 counts that element's sites, in the structure's order.", "The values with spin–orbit coupling rest on a further run, with no atom moved and the spins started along c. All the others leave it out.", "Without a U, r²SCAN can turn an insulating oxide or halide with moments into a metal.", "The magnetic orders were compared without spin–orbit coupling, which is strong on Rh and Ir, and can change which is lowest.", "r²SCAN can give a metal moments that are too large, or that the real one lacks, and can choose the wrong order."], "caution": "Some of these results are doubtful; see the notes after them.", "structure": {"cell": {"a": 9.786, "b": 3.139, "c": 7.299, "beta": 90.09}, "sites": [["Ca", "4i", 0.2491, 0, 0.2427], ["Rh", "2a", 0, 0, 0], ["Ir", "2c", 0, 0, 0.5], ["O", "4i", 0.0772, 0, 0.7465], ["O", "4i", 0.3728, 0, 0.9492], ["O", "4i", 0.375, 0, 0.5526]], "relaxed_in": "r²SCAN", "starting_structure": "a calculated one from the Materials Project"}, "values": {"magnetic_order": "ferromagnetic", "kind_of_order_is_decided_in_this_method": false, "net_moment_μB_per_formula_unit": 2.0, "magnetisation_T": 0.21, "site_moments_μB": {"Rh": 0.35, "Ir": 0.57, "O1": 0.17, "O2": 0.09, "O3": 0.11}, "spin_polarisation_at_fermi_level_percent": -99, "whole_band_gap_of_the_insulating_spin_eV": 2.01, "with_spin_orbit": {"sizes_of_spin_moments_μB": {"Rh": 0.35, "Ir": 0.53, "O": {"from": 0.08, "to": 0.16}}, "net_spin_moment_μB_per_formula_unit": 1.91}, "without_it_on_the_same_k_points": {"sizes_of_spin_moments_μB": {"Rh": 0.35, "Ir": 0.57, "O": {"from": 0.09, "to": 0.17}}, "net_spin_moment_μB_per_formula_unit": 2.0}, "list_of_orders": [{"order": "parallel spins", "energy_meV_per_magnetic_atom": 0}, {"order": "spins opposed in none of the Rh–Rh pairs at 3.14 Å, none of the Ir–Rh pairs at 3.65 Å and all of the Rh–Rh pairs at 5.14 Å", "energy_meV_per_magnetic_atom": 0.8}, {"order": "spins opposed in none of the Rh–Rh pairs at 3.14 Å, half of the Ir–Rh pairs at 3.65 Å and none of the Rh–Rh pairs at 5.14 Å", "energy_meV_per_magnetic_atom": 6.0}, {"order": "Ir opposed to Rh (spins opposed in none of the Rh–Rh pairs at 3.14 Å, all of the Ir–Rh pairs at 3.65 Å and none of the Rh–Rh pairs at 5.14 Å)", "energy_meV_per_magnetic_atom": 27}]}, "ground_state": {"method": "r²SCAN", "program": "The DFT code, and the DFT code for spin–orbit coupling, in r²SCAN's locally collinear form", "energy_above_hull_meV_per_atom": 5}, "notes_on_the_results": {"notes": ["By their coarse meshes of k-points, the list's energies can be several meV off.", "The polarisation is averaged over about 0.1 eV, and is negative since it favours the minority spin.", "The magnetic order is undecided, since the lowest states are too close to rank with confidence. One of them has opposed spins and no net moment, and the values are for another.", "This is the lowest state found from 12 collinear starts. The list's distances and energies, per Rh or Ir atom, are from rougher runs with fewer k-points, on the structure relaxed from parallel spins. With the full k-points, and relaxed only where that promised a gain, the best other state lies 1.3 meV per Rh or Ir atom higher. The list leaves out further states, from +6.4 up.", "It is a half-metal, with its gap in the majority spin.", "The spins' common axis was held where it started, and another may be lower in energy.", "With spin–orbit coupling, Ir's spin density can point many ways within each atom, and r²SCAN has no unique form for that. The run with it takes the locally collinear form, which follows the spin's direction at each point. The gap and Ir's spin can depend strongly on that choice, and on the code. The projected form, which is the DFT code's default and takes only the spin along one axis, tends to give narrower gaps, and the multicollinear form wider ones. None is known to be the most accurate.", "The integral of the spin density's size, whatever its direction, is 2.05 μB per formula unit with the coupling and 2.09 without it."]}}